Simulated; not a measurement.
{"formula": "SrRh2Sb2", "space_group": "I4/mmm", "property": "optical response and colour of a metal", "method": {"name": "r²SCAN", "program": "dft", "known_error": "In our tests on 21 metals, its reflectance near 633 nm missed the measured one by 4 percentage points in the median, but by 19 to 28 in copper, TiN and AuAl₂, and in an earlier test by 38 in VN."}, "notes": ["The spectrum is that of independent particles, without local fields or spin–orbit coupling. The free electrons' damping isn't calculated, but taken as 0.1 eV. The transitions between bands are smeared by 0.1 eV, and their lifetimes, which would smooth peaks and dips, are left out.", "A reflectance is a flat surface's at normal incidence, and the colour is that of its mirror reflection in daylight. They and ε are means over polarisations. The film is free-standing and has that mean ε, and the sunlight is AM1.5G. The sphere is far smaller than the wavelength, and a value for a range is a mean over photon energy.", "These are the figures of the magnetic order that is given, and can change much with that order. The plasma energy and colour can be far off if the moments are false.", "The lowest plasmon is taken as the first energy at which ε₁ rises through zero with an ε₂ under 2, or under 5 if that zero is sharp. The strongest peak of energy loss can lie far higher. Over 8 eV ε₁ often grazes zero, so the plasmon can be many eV wide, and another zero could have counted. Its energy hasn't been tested against measurement.", "The remaining notes are on the crystal's structure and ground state.", "The magnetic orders were compared without spin–orbit coupling, which is strong on Rh, and can change which is lowest."], "caution": "The crystal's structure or ground state is in some doubt; see the notes after the results.", "structure": {"cell": {"a": 4.49, "c": 11.337}, "sites": [["Sr", "2a", 0, 0, 0], ["Rh", "4d", 0, 0.5, 0.25], ["Sb", "4e", 0, 0, 0.3663]], "relaxed_in": "r²SCAN", "starting_structure": "a calculated one from the Alexandria database"}, "values": {"unscreened_plasma_energy_of_free_electrons_eV": 3.92, "least_unscreened_plasma_energy_over_polarisations_eV": 3.68, "polarisation_of_plasmon_and_onset": "along c", "lowest_plasmon_eV": 12.01, "interband_onset_eV": null, "reflectance_percent": {"450 nm": 41, "550 nm": 45, "633 nm": 49, "650 nm": 49}, "permittivity_at_633_nm": {"ε1": 0.62, "ε2": 14}, "interband_ε2": {"0.5 eV": 45, "0.75 eV": 29, "1 eV": 16, "1.25 eV": 14, "1.5 eV": 14, "2 eV": 14, "3 eV": 8.5, "5 eV": 6.3}, "colour_CIELAB": {"L*": 73, "a*": 1, "b*": 6, "C*": 6}, "sunlight_absorbed_by_an_opaque_piece_percent": 48, "daylight_through_a_10_nm_film_percent": 35, "width_of_hyperbolic_range_eV": 0.0, "absorption_of_a_small_sphere_in_water_um2_per_um3": {"400 to 700 nm": 22, "700 to 1350 nm": 7.7}, "mean_interband_ε2_from_800_to_2500_nm": 21}, "ground_state": {"method": "r²SCAN", "program": "dft", "energy_above_hull_meV_per_atom": 43, "magnetic_order": "ferromagnetic", "kind_of_order_is_decided_in_this_method": false}, "notes_on_the_results": {"notes": ["The free electrons' plasma energy is 3.92 eV (3.7 across c and 4.4 along c). The plasmon is given for light polarised along c, where the crystal conducts best. That polarisation's ε₁ first rises through zero at 2.65 eV, but with an ε₂ of 4.9 that is too damped to count as a plasmon. With such a loss a zero counts only if its width is under a fifth of its energy, and this one's width is 1.03 eV. The lowest zero that is sharp, or has little loss, is the plasmon at 12.01 eV.", "Up to 8 eV, the mean ε₂ of the transitions between bands has a local peak of 8.1 at 4.1 eV. For light polarised along c, the ε₂ of the transitions between bands is already over 1 at 0.3 eV, the lowest energy that is looked at, so no onset is given. A clear window, in which it stays under 1 just above the plasmon, is looked for only where the plasmon lies under 5 eV.", "At 633 nm, by axis, ε is 3.0 + 17i across c and −4.1 + 8.8i along c. Depending on the polarisation, it reflects 48% across c and 52% along c, a contrast of 5 points by the unrounded values.", "The absorption of a small sphere of it in water has no strong, clear peak between 0.5 and 5 eV, but rises to 55 μm² per μm³ by 5 eV. The sphere's plasmon needs ε₁ near −3.5 and a small ε₂.", "From 1.09 eV to 2.65 eV, ε₁ is negative for one polarisation and positive for another, and that is the widest of several such stretches. But to count as hyperbolic it has to be larger in size than ε₂ in both, and no such range is 0.05 eV wide. Within that stretch it comes nearest at 1.48 eV, where ε is 7.9 + 16i across c and −10 + 10i along c.", "The remaining notes are on the crystal's structure and ground state.", "The crystal lies 43 meV per atom above another structure of this formula, one from OQMD in space group P4/nmm.", "The magnetic order is undecided, since the lowest states are too close to rank with confidence. DFT often gives a metal weak moments that the real one lacks, so this one's may not be real."]}, "run_times": {"this_property": ["r²SCAN single point with independent-particle optics (5 atoms, 864 k-points, 87 bands, k·p interpolation between the k-points, spin-polarised): 72 s on 4 vCPUs (AMD EPYC)."]}}